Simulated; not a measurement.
{"formula": "AgInGa", "space_group": "Pmmm", "property": "plasma frequency and Fermi velocity", "method": {"name": "r²SCAN", "program": "The DFT code and BoltzTraP2 26.3.1", "known_error": "In our tests on 28 metals, its plasma frequencies missed the measured ones by 13% in the median and were mostly too high, most of all in the magnets Fe and FeSn, at 1.7 and 2.6 times the measured."}, "notes": ["BoltzTraP2 interpolated the bands from 3219 irreducible k-points. The sums over the Fermi surface are at 300 K, without spin–orbit coupling. The plasma frequency is Drude's, unscreened. All electrons are taken to have one mean free path λ, which isn't calculated. Correlations that make electrons heavier are left out."], "caution": "The crystal's structure or ground state is in some doubt; see the notes after the results.", "values": {"plasma_frequency_eV": 6.55, "rms_fermi_velocity_1e5_m_per_s": 10.5, "resistivity_times_mean_free_path_1e-16_ohm_m2": 12.6, "lowest_plasma_frequency_eV": 6.25, "highest_plasma_frequency_eV": 6.81, "resistivity_times_mean_free_path_along_best_axis_1e-16_ohm_m2": 11.7, "resistivity_times_mean_free_path_along_worst_axis_1e-16_ohm_m2": 14.0}, "structure": {"cell": {"a": 3.024, "b": 6.314, "c": 6.509}, "sites": [["Ag", "2q", 0, 0, 0.2804], ["In", "2o", 0.5, 0.2747, 0], ["Ga", "2p", 0.5, 0.2989, 0.5]], "relaxed_in": "r²SCAN", "starting_structure": "a calculated one from the Alexandria database"}, "ground_state": {"method": "r²SCAN", "program": "dft", "energy_above_hull_meV_per_atom": 63, "magnetic_order": "none"}, "notes_on_the_results": {"notes": ["The plasma frequency is 6.81 eV along a, 6.58 along b and 6.25 along c, with a root mean square of 6.55. On their own k-mesh, these sums have 0.31 states per eV and atom at the Fermi level.", "The resistivity times λ is 11.7 × 10⁻¹⁶ Ω m² along b, 12.2 along a and 14.0 along c, with a harmonic mean of 12.6.", "The remaining notes are on the crystal's structure and ground state.", "The crystal's relaxation moved far from the starting structure.", "The crystal's relaxation began in space group P2/m with 6 atoms in the primitive cell, and ended within 0.03 Å of the higher symmetry of space group Pmmm."]}, "run_times": {"this_property": ["r²SCAN single point with band energies (6 atoms, 336 k-points, bands at 156 k-points): 21 s on 4 vCPUs (AMD EPYC).", "r²SCAN single point with band energies, 7 runs (6 atoms, 336 k-points): from 7 s (bands at 320 k-points) to 18 s (bands at 1,609 k-points) on 16 vCPUs (AMD EPYC), summing to 84 s.", "BoltzTraP2, band interpolation and Boltzmann transport, 3 runs (6 atoms): from 9 s (5 bands, 156 irreducible k-points) to 12 s (6 bands, 1,136 irreducible k-points) on 4 vCPUs (AMD EPYC), summing to 30 s.", "BoltzTraP2, band interpolation and Boltzmann transport (6 atoms, 6 bands, 3,219 irreducible k-points): 33 s on 32 vCPUs (Intel Xeon).", "Together these used 43 vCPU-minutes."]}}